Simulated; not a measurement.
{"formula": "HgCdSeS", "space_group": "R3m", "property": "point defect", "of": {"defect": "Se on S's site"}, "method": {"name": "r²SCAN+rVV10 supercell at one k-point, searched from several starting structures in PBEsol, corrected for its size, and set against HSE06's band edges", "program": "VASP 6.6.1, with our DFT code for the band edges and the permittivity, and pydefect 0.10.1 for the correction"}, "notes": ["An electron that might trap itself beside it wasn't sought. Only the nearest neighbours are listed, so longer bonds may be left out.", "The remaining notes are on the crystal's structure and ground state.", "The ground state's two gaps alone don't show whether spin–orbit coupling has inverted the bands."], "caution": "Some of these results are doubtful; see the notes after them.", "values": {"host_band_gap_eV": 0.69, "stable_charges": [0], "transition_levels": [], "formation_energy_with_fermi_level_at_valence_band_top_eV": {"0": -0.11}, "formation_energy_with_fermi_level_in_mid_gap_eV": -0.11, "growth_for_these_energies": {"favours_the_defect": "most", "chemical_potentials_from_elements_at_0_K_eV": {"Se": 0.0, "S": -0.12}, "in_equilibrium_with": ["the phases into which the crystal would decompose, in its place", "solid CdS from the Materials Project", "solid CdSe from the Materials Project"]}, "opposite_growth": {"chemical_potentials_from_elements_at_0_K_eV": {"Se": -0.02, "S": 0.0}, "in_equilibrium_with": ["the phases into which the crystal would decompose, in its place", "solid HgSe from the Materials Project", "solid HgS from the Materials Project"], "adds_to_formation_energy_eV": 0.14}}, "structure": {"cell": {"a": 4.239, "c": 20.782}, "sites": [["Hg", "3a", 0, 0, 0], ["Cd", "3a", 0, 0, 0.4917], ["Se", "3a", 0, 0, 0.6192], ["S", "3a", 0, 0, 0.1227]], "relaxed_in": "r²SCAN+rVV10", "starting_structure": "a calculated one from the Alexandria database"}, "ground_state": {"method": "r²SCAN+rVV10", "program": "our DFT code", "energy_above_hull_meV_per_atom": 37, "magnetic_order": "none"}, "notes_on_the_results": {"notes": ["Its formation energy is below zero at every Fermi level, so either the crystal takes up this defect in bulk, or a competing phase that would limit it isn't listed.", "Charges from +2 to −2 were calculated, in a supercell of 48 atoms whose images lie 11.2 Å apart. There, at one mean-value k-point, away from Γ, VASP relaxed 17 defect structures with PBEsol, and then, with r²SCAN+rVV10, the best at each charge that the defect held. A relaxation stops, often at its first step in the second functional, once it is predicted to gain under 4 meV more in the first or 8 meV in the second, and that gain is counted. One that runs out of steps may have up to 50 meV left. The size correction (after Kumagai and Oba) uses a static permittivity of 13.1 to 15.6 by axis, from our DFT code's perturbation theory with r²SCAN. That functional gives this crystal a direct gap of only 0.21 eV, so the permittivity is a rough one, from a coarse k-mesh that avoids the points of high symmetry.", "Aligned by the mean electrostatic potential, HSE06's valence-band top lies 0.26 eV below r²SCAN+rVV10's, and its conduction-band bottom 0.28 eV above r²SCAN+rVV10's, whose gap is 0.16 eV with the supercell's settings. These values leave out spin–orbit coupling, which narrows the ground state's gap by 0.08 eV. Unless it is said below, a deep level stays put while those edges move, so its depth changes by that edge's shift.", "The defect is neutral at every Fermi level, with no level in the gap.", "At a charge of 0, it has 1 Hg at 2.64 Å and 3 Cd at 2.64 Å, where S had 1 Hg at 2.55 Å and 3 Cd at 2.56 Å.", "These energies put the crystal 37 meV per atom above its competing phases of other formulas, so it is taken as level with them, which narrows the chemical potentials' range or fixes them.", "With the Fermi level at the valence-band top, the formation energy is 1.39 eV at a charge of +2. By these runs that charge is never stable, and in a larger cell the defect may not keep it.", "The remaining notes are on the crystal's structure and ground state.", "In r²SCAN+rVV10, a gap as narrow as this crystal's is often half the real one, or less."], "on_the_method": {"known_error": "This sort of defect wasn't checked systematically, but donors' levels deeper than 0.1 eV were 0.4 eV from measured ones on average, and anion vacancies' 0.6 eV; formation energies were 0.5 eV off for Schottky and Frenkel pairs, nearly all in halides, and a like calculation of neutral oxygen vacancies was 0.8 eV off."}}, "run_times": {"this_property": ["Our DFT code, r²SCAN single point, 2 runs (4 atoms): 6 s (108 k-points) and 12 s (392 k-points) on 4 vCPUs (AMD EPYC).", "Our DFT code, r²SCAN single point with band energies, 4 runs (4 atoms, 242 k-points): from 7 s (bands at 12 k-points) to 20 s (bands at 150 k-points) on 4 vCPUs (AMD EPYC), summing to 45 s.", "Our DFT code, HSE06 single point with band energies, 2 runs (4 atoms, 196 k-points): 29 s (bands at 1 k-point) and 58 s (bands at 3 k-points) on 16 vCPUs (AMD EPYC).", "Our DFT code, r²SCAN single point with band energies (4 atoms, 196 k-points, bands at 4 k-points): 8 s on 4 vCPUs (Intel Xeon Platinum 8488C).", "Our DFT code, r²SCAN DFPT permittivity and Born charges with their ground state (4 atoms, 108 k-points): 4.6 min on 4 vCPUs (Intel Xeon Platinum 8259CL).", "Our DFT code, r²SCAN DFPT Γ-point phonons with their ground state (4 atoms, 108 k-points): 3.9 min on 4 vCPUs (Intel Xeon 6975P-C).", "pydefect, finite-size charge corrections, 14 runs: 1 to 3 s each on 4 vCPUs (AMD EPYC), summing to 37 s.", "Its runs, timed or not, include those on the perfect crystal, and any on an element, but not those behind its hull of competing phases."]}}